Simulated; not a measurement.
{"material": "amorphous SiO₂/largely crystalline HfO₂ with an oxide layer of Li", "family": "dipole layers between amorphous silica and largely crystalline hafnia", "design": {"dopant": "Li", "codopant": null, "share": 50}, "added_cations_1e14_per_cm2": {"Li": 7.26}, "method": "Learned potentials made this structure. NEP89 quenched the two films, and PET-MAD relaxed them, and then, with every mass set to 25 u, melted the middle of the stack at 5000 K, held it at 3200 K for 4.5 ps, cooled it to 1400 K in 9 ps and then to 100 K, and relaxed it. r²SCAN at 500 eV (PAW, Γ point, dipole correction) then relaxed it for up to 12 steps, towards 0.12 eV/Å. Atoms tagged 0 stayed where the potentials put them, and those tagged 2 moved as one body. The undoped stacks' and crystalline oxides' values were calculated beforehand in the DFT code, with the same PAW files. A threshold shift is the vacuum step of a blank, which is the same stack with a layer of HfO₂, less this stack's.", "check_against_measurements": "This method missed its check: for six elements, differences between mean shifts were 0.32 V off, where 0.25 was allowed and predicting no change gives 0.44. That supports a large change's direction, and not its size. The other quantities are unchecked. No measured shift was compared for Li.", "limits": "There is no silicon channel, gate metal or fixed charge, and the layer was put at the interface by hand. The potentials have no explicit long-range electrostatics. PET-MAD's energies favour large dipoles more than r²SCAN's do, so it probably exaggerates differences between layers. The slab's free faces can set its gap. The melt's height is fixed by an assumed volume for each oxide, which the added thickness mostly repeats.", "note": "This is one small glass. Its step scatters from glass to glass by 0.6 to 1.2 V, depending on the layer, so only the mean of many is a prediction. A state's shares are as the DFT code divides it among the atoms, and another division would give other shares.", "zero_of_the_shifts": "The blank only adds HfO₂ to HfO₂, which should shift nothing, yet its vacuum step lies 0.26 ± 0.05 V from that of the stack with no layer, for an unknown cause. So the zero of these shifts is unsure by about that much, and those from the blank were mostly more negative than the measured ones.", "threshold_shift_of_all_cells_V": {"mean": -0.852, "standard_error": 0.079, "cells": 126, "mean_from_the_stack_with_no_layer": -0.586}, "r2SCAN": {"vacuum_step_hafnia_less_silica_eV": -0.825, "slab_gap_eV": 3.998, "highest_filled_state_shares": {"Si": 0.03, "O": 0.94, "Hf": 0.01, "Li": 0.01}, "lowest_empty_state_shares": {"Si": 0.0, "O": 0.4, "Hf": 0.57, "Li": 0.03}, "threshold_shift_V": -1.479, "largest_force_left_eV_per_angstrom": 0.086, "dopants": {"Li": {"effective_coordination_number": 3.3, "oxygen_bond_angstrom": 1.961, "share_of_its_oxygens_on_Si": 0.67, "share_of_its_oxygens_on_Hf": 0.63}}, "Si_O_Si_bridges": 41, "oxygens_on_one_Si": 15, "O_O_bonds": 0}, "structure_from_the_learned_potentials": {"cell_angstrom": [10.5, 10.5, 28.0], "elements": "Si O Si Si Si O O Si O O Si O O O O O Si O Si O O O O Si O Si Si O O O O Si O O O Si Si Si O O O Si Si Si Si O Si O O O O O O Si O O Si O O O O O O O O O Si O O Si O O Hf Hf O O O O Hf O Hf O O O O O O O Hf O O O O Hf Hf O O O Hf Hf O O Hf Hf O O O Hf O O O O O O O Hf Hf O Hf O O O O O O O O Hf O Hf O Hf Hf O O Hf O Hf O Hf O Hf Hf O O O Li O Li Li Li Li O Li Li Li", "tags": "000101000001100001110101011000110100001110110110101011000011010011101011212221211122111211212222122122212211221122212211112211121211211221221111111111111111", "positions_angstrom": [[4.517, 4.554, 6.439], [3.075, 4.313, 7.133], [4.161, 9.939, 6.456], [8.611, 7.048, 12.262], [8.043, 7.101, 6.522], [4.411, 0.398, 10.38], [4.951, 3.144, 5.783], [3.866, 0.668, 8.937], [1.1, 3.578, 8.799], [8.564, 9.489, 8.888], [5.426, 1.963, 6.8], [7.019, 10.483, 10.923], [7.871, 10.209, 15.388], [9.339, 2.092, 8.528], [1.422, 2.11, 6.692], [8.844, 5.83, 5.926], [1.598, 0.598, 7.273], [9.474, 5.83, 11.64], [3.553, 1.316, 12.914], [2.042, 7.205, 12.981], [9.036, 8.365, 6.584], [2.28, 5.086, 11.246], [6.899, 2.22, 7.365], [7.438, 3.672, 13.978], [2.257, 0.732, 8.751], [5.652, 6.94, 11.359], [8.558, 9.828, 10.55], [7.51, 6.721, 8.02], [4.508, 1.939, 8.154], [8.569, 0.456, 6.631], [4.385, 6.318, 12.195], [2.254, 3.792, 12.227], [5.689, 4.797, 7.546], [5.98, 4.2, 13.58], [2.621, 10.382, 6.237], [6.006, 6.187, 8.318], [9.541, 4.578, 6.641], [8.461, 1.982, 7.146], [5.369, 8.534, 11.174], [5.703, 6.233, 9.888], [9.526, 0.446, 11.108], [9.264, 9.726, 7.421], [3.996, 2.58, 15.727], [2.723, 6.634, 11.62], [1.624, 3.633, 7.246], [2.114, 0.695, 13.281], [8.549, 1.208, 15.188], [5.227, 0.574, 5.985], [8.444, 3.526, 12.709], [0.638, 4.596, 6.382], [3.253, 2.516, 11.838], [5.017, 7.252, 7.598], [9.998, 1.082, 14.471], [5.492, 10.133, 11.313], [9.304, 4.631, 8.275], [4.519, 5.859, 5.448], [5.155, 7.275, 5.971], [0.322, 10.137, 7.465], [7.372, 2.041, 14.372], [2.824, 7.534, 10.353], [6.736, 7.377, 5.587], [8.715, 8.405, 11.344], [4.384, 8.617, 5.55], [4.37, 9.854, 8.096], [0.738, 3.234, 12.281], [2.801, 4.347, 13.638], [9.859, 4.312, 12.27], [8.979, 3.137, 6.124], [3.195, 9.803, 15.411], [10.008, 3.449, 9.16], [4.884, 0.286, 12.699], [7.989, 4.593, 15.179], [3.682, 2.832, 21.031], [1.987, 6.843, 18.234], [8.925, 1.421, 20.546], [3.684, 1.46, 22.506], [1.935, 3.95, 20.729], [2.148, 8.391, 17.094], [0.183, 2.836, 21.027], [8.82, 10.054, 18.065], [5.35, 1.46, 18.438], [3.616, 5.643, 18.193], [5.431, 1.422, 20.545], [3.68, 6.72, 22.477], [0.23, 2.49, 18.916], [0.129, 7.547, 18.837], [9.594, 5.048, 17.277], [1.937, 9.207, 20.717], [5.438, 6.517, 18.408], [5.613, 7.846, 16.874], [7.183, 4.28, 22.55], [5.902, 10.204, 17.716], [3.679, 4.278, 22.552], [0.186, 8.09, 20.998], [5.431, 5.428, 22.115], [8.931, 3.947, 20.735], [8.958, 7.285, 13.833], [3.688, 9.516, 22.536], [8.936, 0.166, 22.123], [2.092, 7.734, 14.923], [5.43, 3.948, 20.74], [0.185, 4.28, 22.544], [7.185, 8.087, 21.002], [1.991, 1.54, 18.347], [0.182, 6.72, 22.469], [5.428, 6.675, 20.523], [3.76, 7.995, 18.902], [8.787, 6.411, 18.393], [5.44, 9.205, 20.72], [1.935, 6.68, 20.519], [3.528, 0.233, 18.372], [3.915, 6.941, 15.086], [7.18, 1.462, 22.507], [0.187, 9.518, 22.536], [0.185, 1.461, 22.497], [9.044, 1.45, 18.397], [3.687, 8.088, 20.999], [7.18, 6.72, 22.478], [4.402, 5.272, 14.199], [5.233, 1.915, 16.503], [1.101, 6.377, 16.054], [7.202, 2.304, 18.855], [8.927, 6.676, 20.52], [7.189, 9.517, 22.541], [7.213, 7.873, 18.897], [2.528, 2.152, 16.342], [0.767, 0.434, 17.223], [1.934, 5.428, 22.108], [0.569, 9.121, 14.943], [7.18, 2.834, 21.033], [8.692, 2.066, 16.557], [7.424, 9.009, 17.088], [8.932, 5.428, 22.11], [10.302, 4.884, 13.798], [7.005, 5.334, 18.216], [5.438, 0.166, 22.124], [1.938, 1.424, 20.544], [9.652, 5.865, 15.326], [8.935, 9.205, 20.718], [1.938, 0.166, 22.122], [3.689, 2.73, 18.858], [4.04, 9.201, 17.164], [1.349, 0.375, 15.211], [6.992, 6.675, 12.184], [9.573, 3.553, 10.662], [8.714, 7.484, 16.637], [7.901, 3.991, 16.996], [4.19, 1.992, 14.248], [5.841, 0.92, 14.552], [0.09, 9.1, 17.486], [8.52, 2.062, 11.277], [9.279, 9.039, 14.412], [4.207, 4.162, 15.893], [0.341, 1.177, 12.321], [3.833, 8.115, 9.06], [3.416, 4.073, 17.57]]}, "structure_after_r2SCAN": {"cell_angstrom": [10.5, 10.5, 28.0], "elements": "Si O Si Si Si O O Si O O Si O O O O O Si O Si O O O O Si O Si Si O O O O Si O O O Si Si Si O O O Si Si Si Si O Si O O O O O O Si O O Si O O O O O O O O O Si O O Si O O Hf Hf O O O O Hf O Hf O O O O O O O Hf O O O O Hf Hf O O O Hf Hf O O Hf Hf O O O Hf O O O O O O O Hf Hf O Hf O O O O O O O O Hf O Hf O Hf Hf O O Hf O Hf O Hf O Hf Hf O O O Li O Li Li Li Li O Li Li Li", "tags": "000101000001100001110101011000110100001110110110101011000011010011101011212221211122111211212222122122212211221122212211112211121211211221221111111111111111", "positions_angstrom": [[4.517, 4.554, 6.439], [3.075, 4.313, 7.133], [4.161, 9.939, 6.456], [8.7, 6.967, 12.249], [8.043, 7.101, 6.522], [4.473, 0.346, 10.35], [4.951, 3.144, 5.783], [3.866, 0.668, 8.937], [1.1, 3.578, 8.799], [8.564, 9.489, 8.888], [5.426, 1.963, 6.8], [7.081, 10.416, 10.923], [8.031, 10.005, 15.353], [9.339, 2.092, 8.528], [1.422, 2.11, 6.692], [8.844, 5.83, 5.926], [1.598, 0.598, 7.273], [9.563, 5.758, 11.616], [3.648, 1.217, 12.904], [2.136, 7.078, 12.972], [9.036, 8.365, 6.584], [2.411, 4.978, 11.224], [6.899, 2.22, 7.365], [7.582, 3.513, 14.007], [2.257, 0.732, 8.751], [5.724, 6.87, 11.362], [8.619, 9.773, 10.556], [7.51, 6.721, 8.02], [4.508, 1.939, 8.154], [8.569, 0.456, 6.631], [4.484, 6.224, 12.214], [2.347, 3.686, 12.201], [5.689, 4.797, 7.546], [6.13, 4.079, 13.635], [2.621, 10.382, 6.237], [6.006, 6.187, 8.318], [9.541, 4.578, 6.641], [8.461, 1.982, 7.146], [5.436, 8.46, 11.152], [5.736, 6.173, 9.887], [9.591, 0.39, 11.106], [9.264, 9.726, 7.421], [4.144, 2.39, 15.728], [2.836, 6.523, 11.621], [1.624, 3.633, 7.246], [2.223, 0.592, 13.296], [8.694, 1.009, 15.17], [5.227, 0.574, 5.985], [8.566, 3.418, 12.724], [0.638, 4.596, 6.382], [3.351, 2.406, 11.817], [5.017, 7.252, 7.598], [10.139, 0.892, 14.442], [5.553, 10.059, 11.28], [9.304, 4.631, 8.275], [4.519, 5.859, 5.448], [5.155, 7.275, 5.971], [0.322, 10.137, 7.465], [7.522, 1.87, 14.365], [2.925, 7.443, 10.37], [6.736, 7.377, 5.587], [8.798, 8.344, 11.344], [4.384, 8.617, 5.55], [4.37, 9.854, 8.096], [0.829, 3.139, 12.206], [2.9, 4.218, 13.618], [9.954, 4.232, 12.244], [8.979, 3.137, 6.124], [3.316, 9.582, 15.389], [10.008, 3.449, 9.16], [4.954, 0.17, 12.676], [8.178, 4.393, 15.212], [3.896, 2.505, 21.008], [2.174, 6.59, 18.196], [9.139, 1.094, 20.523], [3.898, 1.132, 22.483], [2.148, 3.623, 20.706], [2.315, 8.171, 17.103], [0.397, 2.508, 21.004], [9.002, 9.767, 18.035], [5.562, 1.188, 18.405], [3.808, 5.396, 18.182], [5.644, 1.094, 20.522], [3.894, 6.392, 22.454], [0.442, 2.217, 18.912], [0.33, 7.276, 18.822], [9.818, 4.815, 17.267], [2.151, 8.879, 20.694], [5.642, 6.261, 18.379], [5.823, 7.571, 16.835], [7.396, 3.953, 22.527], [6.079, 9.959, 17.61], [3.893, 3.95, 22.529], [0.399, 7.762, 20.975], [5.644, 5.101, 22.092], [9.145, 3.62, 20.712], [9.058, 7.163, 13.821], [3.902, 9.188, 22.513], [9.149, -0.162, 22.1], [2.233, 7.574, 14.913], [5.644, 3.62, 20.717], [0.398, 3.953, 22.521], [7.399, 7.759, 20.979], [2.196, 1.262, 18.338], [0.395, 6.392, 22.446], [5.642, 6.348, 20.5], [3.978, 7.734, 18.864], [8.984, 6.156, 18.377], [5.653, 8.877, 20.698], [2.148, 6.352, 20.496], [3.728, -0.042, 18.328], [4.055, 6.78, 15.092], [7.393, 1.134, 22.484], [0.4, 9.19, 22.513], [0.398, 1.134, 22.474], [9.274, 1.153, 18.37], [3.9, 7.76, 20.976], [7.393, 6.393, 22.455], [4.513, 5.104, 14.213], [5.397, 1.724, 16.482], [1.263, 6.184, 16.021], [7.416, 1.999, 18.838], [9.14, 6.349, 20.497], [7.403, 9.189, 22.518], [7.407, 7.613, 18.866], [2.698, 1.906, 16.339], [0.9, 0.218, 17.226], [2.148, 5.101, 22.085], [0.701, 8.94, 14.978], [7.394, 2.506, 21.01], [8.857, 1.824, 16.559], [7.608, 8.753, 17.037], [9.146, 5.1, 22.087], [10.451, 4.793, 13.741], [7.202, 5.08, 18.179], [5.651, -0.162, 22.102], [2.152, 1.096, 20.521], [9.812, 5.693, 15.323], [9.148, 8.878, 20.695], [2.152, -0.162, 22.099], [3.901, 2.442, 18.846], [4.228, 8.928, 17.118], [1.488, 0.195, 15.218], [7.081, 6.605, 12.156], [9.601, 3.507, 10.661], [8.908, 7.234, 16.613], [8.137, 3.733, 17.009], [4.33, 1.878, 14.221], [5.96, 0.77, 14.544], [0.275, 8.832, 17.428], [8.592, 1.993, 11.29], [9.444, 8.913, 14.337], [4.312, 3.977, 15.89], [0.416, 1.074, 12.343], [3.843, 8.11, 9.061], [3.647, 3.808, 17.631]]}, "run_times": ["melt and quench of 2 cells with the learned potential PET-MAD, 64 runs (156 atoms): 1,979 to 5,468 s each on 4 vCPUs (AMD EPYC, Intel Xeon).", "r²SCAN relaxation, 126 runs (156 atoms): 79 to 797 s each on 16 vCPUs (AMD EPYC, Intel Xeon).", "HSE06 single point, 4 runs (156 atoms): 360 to 636 s each on 16 vCPUs (AMD EPYC, Intel Xeon)."]}